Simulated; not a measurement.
{"formula": "Ca2MnTe3", "space_group": "Cmcm", "property": "refractive index and optical absorption", "method": {"name": "r²SCAN+rVV10 by independent particles, moved to HSE06's gap, without excitons, local fields, phonons or spin–orbit coupling", "program": "dft", "known_error": "We have no test on magnets, and in our tests on 54 other crystals with direct gaps over 1.2 eV, it missed the refractive index measured below the gap by 3% on average."}, "notes": ["In a magnet one shift for all transitions is crude, and those within an ion's own shell, which colour many such crystals, are missing. If p, d or f levels of Te form a band edge, spin–orbit coupling mixes them, which can brighten a weak or forbidden transition, though not one that parity forbids, and can shrink the spread between polarisations.", "Spin–orbit coupling, which is left out, narrows the band gap by an estimated 0.16 eV, and may move the onsets by as much.", "The onsets share the error of HSE06's gap. In our tests on eight chalcogenides of divalent manganese, HSE06 missed the measured gap by 0.3 eV on average, and was about 1 eV too narrow in the one oxide.", "The remaining notes are on the crystal's structure and ground state.", "Without a U, the gap in r²SCAN+rVV10 of a compound with moments on an open d shell can be several times too narrow.", "With spin–orbit coupling a gap in r²SCAN+rVV10 is usually too narrow, so it needn't be nearer the real one than the gap without.", "r²SCAN+rVV10 can choose the wrong magnetic order, or give one to a crystal that really has none."], "caution": "Some of these results are doubtful; see the notes after them.", "values": {"refractive_index_at_long_wavelengths": 2.58, "electronic_permittivity": 6.67, "refractive_index_at_589_nm": 2.85, "refractive_index_at_589_nm_by_polarisation": {"along a": 2.86, "along b": 2.84, "along c": 2.85}, "birefringence_at_long_wavelengths": 0.03, "birefringence_at_589_nm": 0.022, "abbe_number": null, "onset_of_direct_absorption_at_1_per_μm_eV": 2.69, "onset_above_band_gap_eV": 0.53, "onset_of_direct_absorption_at_10_per_μm_eV": 2.81, "direct_absorption_at_589_nm_per_μm": 0, "efficiency_of_an_ideal_solar_cell_0.5_μm_thick_by_direct_absorption_percent": 8.5}, "structure": {"cell": {"a": 4.328, "b": 14.289, "c": 11.849}, "sites": [["Ca", "4a", 0, 0, 0], ["Ca", "4c", 0, 0.2351, 0.25], ["Mn", "4c", 0, 0.5241, 0.25], ["Te", "4c", 0, 0.9079, 0.25], ["Te", "8f", 0, 0.3545, 0.5767]], "relaxed_in": "r²SCAN+rVV10", "starting_structure": "a calculated one from the Open Quantum Materials Database"}, "ground_state": {"method": "r²SCAN+rVV10", "program": "dft", "energy_above_hull_meV_per_atom": 83, "magnetic_order": "antiferromagnetic"}, "notes_on_the_results": {"notes": ["Every transition is moved up by 0.62 eV, which makes the least direct gap 2.40 eV, as in HSE06. The band gap in HSE06 is 2.16 eV, and without phonons nothing is absorbed between the two.", "The transition across r²SCAN+rVV10's least direct gap is forbidden or nearly so: its Kane energy 2|p|²/m is under 0.01 eV. The first transition at that point whose mean Kane energy is 1 eV or more lies 1.05 eV higher.", "Some polarisation reaches 1 per μm at 2.50 eV, and at 2.75 eV all of them do, a spread of 0.24 eV. By axis, it is first reached at 2.74 eV along a, 2.73 eV along b and 2.50 eV along c.", "Up to 9 eV, the mean ε₂, smoothed by 0.1 eV, has a peak of 9.1 at 5.4 eV.", "The mean index rises by 0.3270 from 656 to 486 nm, for an Abbe number of 5.7, which doesn't count, since the crystal absorbs at or near those wavelengths.", "Sunlight (AM1.5G) offers 11.4 mA/cm² above the band gap of 2.16 eV, of which a film 500 nm thick on a mirror, with no reflection at its front, absorbs 5.1 by direct transitions. With only the radiative loss of a perfect absorber with that gap, a film's efficiency would be 8.5%.", "The order of its spins splits polarisations that the given structure makes alike, so the spread of the onsets is unsure, and the birefringence may owe something to that order.", "The remaining notes are on the crystal's structure and ground state.", "The ground state's band edges weren't searched for again with spin–orbit coupling, so its gap with that may be too wide."]}, "run_times": {"this_property": ["HSE06 single point with band energies (24 atoms, 12 k-points, bands at 7 k-points, spin-polarised): 59 s on 32 vCPUs (AMD EPYC).", "r²SCAN+rVV10 single point with independent-particle optics (24 atoms, 60 k-points, 354 bands, k·p interpolation between the k-points, spin-polarised): 4.3 min on 16 vCPUs (AMD EPYC).", "r²SCAN+rVV10 single point with independent-particle optics (24 atoms, 60 k-points, 1 k-point for the optics, 106 empty bands, spin-polarised): 87 s on 16 vCPUs (AMD EPYC).", "Together these used 2.1 vCPU-hours."]}}